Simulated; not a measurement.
{"formula": "CsGdFeO3", "space_group": "P2_1/m", "property": "effective masses", "method": {"name": "r²SCAN+U without spin–orbit coupling or phonons, as the bare bands' conductivity masses, averaged over each edge's carriers at 300 K", "program": "The DFT code and BoltzTraP2 26.3.1"}, "notes": ["A carrier's mass is the harmonic mean over directions.", "The distance to the next band is the least at one k-point, among the states within 0.1 eV of the edge.", "Spin–orbit coupling on its heavy atoms can change the masses markedly.", "The moments are held in their order, which a real crystal may have lost at 300 K. Another order, even of nearly the same energy, can halve or double a heavy mass.", "Values are capped at 50 mₑ. A heavier mass is only rough, and the interpolation's noise can make it far too light.", "These masses can depend strongly on the U, and with the same U two codes differed by a quarter in one of our tests. Real carriers in such a crystal may hop as small polarons, which are left out.", "The remaining notes are on the crystal's structure and ground state.", "In our tests on oxides, the gap in r²SCAN with a U missed measured ones by 0.5 eV on average, and was about as often too wide as too narrow.", "r²SCAN+U can choose the wrong magnetic order, or give one to a crystal that really has none.", "With a U, an order of the d orbitals can distort a crystal far more than it really does."], "caution": "Some of these results are doubtful; see the notes after them.", "values": {"electron_mass_mₑ": 2.0, "electron_masses_by_direction_mₑ": {"along b": 1.6, "at 15° from a": 2.1, "at 15° from the normal to the ab plane": 2.4}, "electron_density_of_states_mass_mₑ": 1.5, "effective_density_of_conduction_states_at_300_K_per_cm3": 4.4e+19, "distance_to_the_next_conduction_band_of_its_spin_eV": 0.01, "hole_mass_mₑ": 4.3, "hole_masses_by_direction_mₑ": {"along b": 2.4, "along a": 3.5, "normal to the ab plane": "over 50"}, "hole_density_of_states_mass_mₑ": 6.2, "effective_density_of_valence_states_at_300_K_per_cm3": 3.9e+20, "distance_to_the_next_valence_band_of_its_spin_eV": 0.14}, "structure": {"cell": {"a": 3.614, "b": 9.332, "c": 6.95, "beta": 104.91}, "sites": [["Cs", "2e", 0.2598, 0.25, 0.5253], ["Gd", "2a", 0, 0, 0], ["Fe", "2e", 0.5353, 0.25, 0.0627], ["O", "2e", 0.949, 0.25, 0.9158], ["O", "4f", 0.4036, 0.5643, 0.7996]], "relaxed_in": "r²SCAN+U (U = 2.5 eV on Fe)", "starting_structure": "a calculated one from the Open Quantum Materials Database"}, "ground_state": {"method": "r²SCAN+U", "program": "dft", "energy_above_hull_meV_per_atom": 163, "magnetic_order": "antiferromagnetic", "kind_of_order_is_decided_in_this_method": false}, "notes_on_the_results": {"notes": ["Holes: 2.40 mₑ along b, 3.53 along a and 560 normal to the ab plane, with a harmonic mean of 4.28. Their density-of-states mass, with all bands and valleys, is 6.20 mₑ. At the edge's own wavevector, the next band of its spin lies 0.38 eV lower. Among the states within 0.1 eV of the edge, that vertical distance falls to about 0.14 eV.", "The magnetic cell is twice as large as the crystal's primitive cell. That folds the bands, so the next band can be the same one, brought from another wavevector.", "The remaining notes are on the crystal's structure and ground state.", "The crystal's structure is within 0.1 Å of space group Cmcm.", "The crystal's relaxation began in space group Cmcm with 12 atoms in the primitive cell, and didn't keep that symmetry.", "Started from a learned potential's guess instead, DFT relaxes the crystal into another form, with space group Cmcm and 19.03 Å³ per atom, which is 55 meV per atom lower, and which the energy above the hull doesn't count.", "In rougher runs, whose k-points may differ, another magnetic order lies only 2.8 meV per Gd or Fe atom above the one that is given, and has a gap in r²SCAN+U that is about 0.9 eV narrower."], "on_the_method": {"known_error": "We have no test on magnets or on bands as narrow as its holes', whose masses depend strongly on the functional and the U, and whose real carriers often hop as small polarons."}}, "run_times": {"this_property": ["r²SCAN+U single point with band energies, 5 runs (24 atoms, 90 k-points, spin-polarised): from 31 s (bands at 42 k-points) to 3.8 min (bands at 271 k-points) on 16 vCPUs, summing to 13 min.", "BoltzTraP2, band interpolation and Boltzmann transport (24 atoms, 12 bands, 532 irreducible k-points): 5 s on 4 vCPUs (Intel Xeon).", "Together these used 3.4 vCPU-hours."]}}